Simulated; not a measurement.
{"formula": "Hf3TiC2Se2", "space_group": "P3m1", "property": "relaxed structure and formation energy", "method": {"name": "r²SCAN", "program": "dft", "known_error": "On compounds other than oxides and halides in our tests, it missed measured formation enthalpies by 0.06 eV per atom and volumes by 1.6% on average. Its competing phases and elements may have used any of our builds. Put on one zero, their energies agreed within 0.13 meV per atom in nine of ten, but about one magnetic run in fifty ended in another state."}, "notes": ["A learned potential took the relaxation's first steps, and DFT finished it. No distortion of lower symmetry was looked for, except any that an order of spins or orbitals brings, so the crystal may be unstable against one.", "The values with spin–orbit coupling rest on a further run, with no atom moved. All the others leave it out.", "The hull is built from a list of measured and predicted phases of these elements, in the same method. Most of those were relaxed by a learned potential and then loosely by DFT, which in a few left the potential's cell as it was.", "In our tests the cohesive energies of 22 transition metals missed by 0.4 eV per atom on average, and a compound carries its elements' errors in proportion.", "The states at the Fermi level are averaged over about 0.1 eV.", "A label such as Hf1 counts that element's sites, in the structure's order.", "Our list of phases has no other structure of this formula, so none was compared."], "structure": {"cell": {"a": 3.402, "c": 12.196}, "sites": [["Hf", "1a", 0, 0, 0], ["Hf", "1a", 0, 0, 0.3182], ["Hf", "1b", "1/3", "2/3", 0.5132], ["Ti", "1b", "1/3", "2/3", 0.8182], ["C", "1c", "2/3", "1/3", 0.4153], ["C", "1c", "2/3", "1/3", 0.9049], ["Se", "1a", 0, 0, 0.6704], ["Se", "1b", "1/3", "2/3", 0.1599]], "relaxed_in": "r²SCAN", "before_relaxation": {"source": "a calculated one from the Open Quantum Materials Database", "space_group": "P3m1", "cell": {"a": 3.402, "c": 12.253}, "sites": [["Hf", "1a", 0, 0, 0], ["Hf", "1a", 0, 0, 0.3182], ["Hf", "1b", "1/3", "2/3", 0.5137], ["Ti", "1b", "1/3", "2/3", 0.8185], ["C", "1c", "2/3", "1/3", 0.4155], ["C", "1c", "2/3", "1/3", 0.9053], ["Se", "1a", 0, 0, 0.6713], ["Se", "1b", "1/3", "2/3", 0.1597]]}}, "values": {"formation_energy_eV_per_atom": -1.278, "energy_above_hull_meV_per_atom": 8, "cohesive_energy_eV_per_atom": 6.78, "band_gap_eV": 0.0, "states_at_fermi_level_per_eV_per_atom": 0.19, "unenhanced_sommerfeld_coefficient_mJ_per_K2_per_mol_of_atoms": 0.45, "density_g_per_cm3": 10.39, "volume_Å3_per_atom": 15.28, "magnetic_order": "none", "formation_energy_with_spin_orbit_eV_per_atom": -1.275, "band_gap_with_spin_orbit_eV": 0.0, "states_at_fermi_level_with_spin_orbit_per_eV_per_atom": 0.19, "dimensions_of_bonding": 3, "is_polar": true, "nearest_neighbours_Å": {"Ti–C": 2.23, "Hf–C": 2.28, "Ti–Se": 2.67, "Hf–Se": 2.75}, "neighbours": {"Hf1": "3 C at 2.28 Å, 3 Se at 2.77 Å, 3 Ti at 2.96 Å and 6 Hf at 3.40 Å [HfC₃Se₃ octahedron, angles 76 to 96°]", "Hf2 and Hf3": "3 C at 2.29 to 2.30 Å, 3 Se at 2.75 Å and 9 Hf at 3.09 to 3.40 Å [HfC₃Se₃ octahedron, angles 76 to 96°]", "Ti": "3 C at 2.23 Å, 3 Se at 2.67 Å, 3 Hf at 2.96 Å and 6 Ti at 3.40 Å [TiC₃Se₃ octahedron, angles 79 to 99°]", "C1": "6 Hf (3 at 2.29 and 3 at 2.30 Å)", "C2": "3 Ti at 2.23 Å and 3 Hf at 2.28 Å", "Se1": "3 Ti at 2.67 Å and 3 Hf at 2.75 Å", "Se2": "6 Hf (3 at 2.75 and 3 at 2.77 Å)"}, "lowest_mixture_of_other_formulas": [{"formula": "Hf2CSe", "space_group": "P6_3/mmc", "share_of_atoms": 0.75, "formation_energy_eV_per_atom": -1.307, "structure_is_by_analogy": true}, {"formula": "Ti2CSe", "space_group": "P6_3/mmc", "share_of_atoms": 0.25, "formation_energy_eV_per_atom": -1.22, "structure_is_by_analogy": true}], "energy_above_that_mixture_meV_per_atom": 8}, "notes_on_the_results": {"notes": ["Through its 3 C and 3 Se, Hf1 shares a face with 1 Hf, edges with 6 Hf and 3 Ti, and corners with 6 Hf (Hf–Se–Hf 138°) and 3 Ti. Through its 3 C and 3 Se, Hf2 shares a face with 1 Hf, edges with 9 Hf, and corners with 9 Hf (Hf–C/Se–Hf 138 to 180°). Through its 3 C and 3 Se, Hf3 shares a face with 1 Ti, edges with 9 Hf, and corners with 3 Hf (Hf–C–Hf 180°) and 6 Ti. Through its 3 C and 3 Se, Ti shares a face with 1 Hf, edges with 3 Hf and 6 Ti, and corners with 9 Hf.", "The formation energy is relative to hcp Hf, ω-Ti (lower in r²SCAN than its usual form), graphite and trigonal Se.", "No lower state came from starting with parallel or opposed spins.", "Its electrons could fill whole bands, but these overlap the next by at least 0.80 eV."]}, "run_times": {"relaxation_and_ground_state": ["The learned potential PET-MAD, first guess at the structure, which DFT may not use (8 atoms): 14 s on 4 vCPUs (AMD EPYC).", "r²SCAN single point, 7 runs (8 atoms): from 10 s (300 k-points, light settings) to 26 s (900 k-points) on 4 vCPUs (AMD EPYC), summing to 2.0 min.", "r²SCAN single point, 3 runs (16 atoms, spin-polarised, light settings): from 12 s to 31 s (both of those: 200 k-points) on 16 vCPUs (AMD EPYC), summing to 65 s.", "r²SCAN relaxation (8 atoms, 363 k-points, 5 steps): 10 s on 16 vCPUs (AMD EPYC).", "r²SCAN single point with band energies (8 atoms, 450 k-points, bands at 246 k-points): 14 s on 16 vCPUs (AMD EPYC).", "r²SCAN single point with density of states (8 atoms, 225 k-points, 1,800-point k-mesh for the density of states): 29 s on 4 vCPUs (AMD EPYC).", "r²SCAN+SOC single point with density of states (8 atoms, 225 k-points, 1,800-point k-mesh for the density of states): 30 s on 16 vCPUs (AMD EPYC).", "Together these used 42 vCPU-minutes."]}}